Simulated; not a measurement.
{"formula": "Ba2YInTe5", "space_group": "Cmc2_1", "property": "surface energy and band edges", "of": {"face": "(1 0 0)", "termination": "Ba2YInTe5, with Ba2YInTe5 at 2.27 Å beneath it as cut"}, "method": {"name": "r²SCAN+rVV10 on a slab, with HSE06 for the band edges that are marked so", "program": "dft", "known_error": "In our tests on ten faces, ionisation energies were on average 0.4 eV off in HSE06 and 0.8 in r²SCAN, and up to 1.1 and 1.7 too low (MgO), and seven faces' affinities 0.3 and 0.4 eV off on average, and up to 0.9 and 1.2; the surface energy is untested."}, "notes": ["The band edges are the crystal's own, and leave out the face's states in the gap.", "The cut breaks 8.4 Ba–Te (3.47 to 3.73 Å), 2.8 Y–Te (3.05 to 3.17 Å) and 1.4 In–Te (2.82 Å) bonds per nm², for the two new faces together.", "The slab is bare and stoichiometric. A learned potential (PET-OMat) chose its cut and starting positions, from which r²SCAN+rVV10 relaxed it, with its middle held. A reconstruction may have been missed.", "The remaining notes are on the crystal's structure and ground state.", "Without spin–orbit coupling, a narrow gap in r²SCAN+rVV10 of a compound of Sb, Te, Hg or Tl can be too wide as well as too narrow.", "With spin–orbit coupling a gap in r²SCAN+rVV10 is usually too narrow, so it needn't be nearer the real one than the gap without."], "values": {"surface_energy_J_per_m2": 0.72, "ionisation_energy_eV": 4.82, "electron_affinity_eV": 3.76, "ionisation_energy_hse06_eV": 5.0, "electron_affinity_hse06_eV": 3.6, "gap_at_face_eV": 0.93, "filled_surface_states_above_valence_top_eV": 0.12, "tensile_surface_stress_averaged_over_directions_N_per_m": 0.1, "outer_atoms_move_out_from_slab_middle_A": {"Ba": -0.18, "Y": -0.53, "In": -0.39, "Te": {"least": -0.18, "greatest": 0.31}}}, "structure": {"cell": {"a": 4.545, "b": 20.228, "c": 14.189}, "sites": [["Ba", "4a", 0, 0.1191, 0], ["Ba", "4a", 0, 0.1304, 0.3663], ["Y", "4a", 0, 0.2088, 0.6642], ["In", "4a", 0, 0.444, 0.249], ["Te", "4a", 0, 0.049, 0.6316], ["Te", "4a", 0, 0.2922, 0.0207], ["Te", "4a", 0, 0.3097, 0.3174], ["Te", "4a", 0, 0.3563, 0.681], ["Te", "4a", 0, 0.4956, 0.921]], "relaxed_in": "r²SCAN+rVV10", "starting_structure": "a measured one from the Crystallography Open Database", "slab": {"atoms": 144, "thickness_A": 18.2, "surface_cell": {"a": 14.19, "b": 20.23, "gamma": 90.0}}}, "ground_state": {"method": "r²SCAN+rVV10", "program": "dft", "energy_above_hull_meV_per_atom": 0, "magnetic_order": "none"}, "notes_on_the_results": {"notes": ["The values leave out spin–orbit coupling, which takes the crystal's gap from 1.06 to 0.82 eV, and can move both band edges.", "Another cut of this face gives 0.69 J/m²."]}, "run_times": {"this_property": ["The learned potential PET-OMat, first guess at the structure, which DFT may not use (18 atoms): 8 s on 4 vCPUs (AMD EPYC).", "The learned potential PET-OMat, screening and relaxations of candidate slabs, 4 runs (at most 128 atoms): from 65 s (1 face) to 7.8 min (15 faces) on 16 vCPUs (AMD EPYC), summing to 12 min.", "r²SCAN+rVV10 relaxation in a fixed cell, 6 runs (cell with vacuum): from 50 s (36 atoms, 8 k-points, 6 steps) to 11 min (144 atoms, 4 k-points, 6 steps) on 16 vCPUs, summing to 23 min.", "r²SCAN+rVV10 single point, 22 runs: from 12 s (18 atoms, 22 k-points) to 4.9 min (54 atoms, 48 k-points, cell with vacuum) on 16 vCPUs, summing to 37 min.", "r²SCAN+rVV10 single point, 2 runs (18 atoms): 38 s (20 k-points) and 51 s (30 k-points) on 4 vCPUs (AMD EPYC).", "r²SCAN+rVV10 single point with band energies, 3 runs (cell with vacuum): from 2.7 min (54 atoms, 14 k-points, bands at 18 k-points) to 21 min (144 atoms, 4 k-points, bands at 9 k-points) on 16 vCPUs, summing to 36 min.", "r²SCAN+rVV10 single point with band energies, 2 runs (18 atoms, bands at 1 k-point): 23 s (10 k-points) and 35 s (24 k-points) on 4 vCPUs (AMD EPYC).", "HSE06 single point (18 atoms, 24 k-points): 43 s on 32 vCPUs (Intel Xeon).", "HSE06 single point, 3 runs (cell with vacuum): from 3.2 min (36 atoms, 8 k-points) to 6.2 min (90 atoms, 2 k-points) on 16 vCPUs (AMD EPYC), summing to 13 min.", "Together these used 33 vCPU-hours.", "These runs were for 7 cuts of its faces together."]}}